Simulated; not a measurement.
{"series": "Polycrystalline lines with no liner, in a trench 15 nm wide", "what_changes": "the conductor", "about": "These values are gathered from the members' own records, and the series may have further members that aren't given here. A pair of members is compared in the methods that have both. The methods disagree on it if two put it in opposite orders, each by more than any stated margin, and it's otherwise too close to tell if one is within that margin. Signs are counted likewise. A percentage is null where the mean size is within the margin. Agreement between methods doesn't show that they're right.", "quantities": [{"quantity": "the resistance at 295 K, in Ω/µm", "methods_and_checks": ["The line is assumed, and isn't taken from a real process. It fills a rectangular trench twice as deep as it's wide, at 295 K. Any liner covers both sides and the floor, and carries no current. The conductor is pure and fully ordered. Its grains are randomly oriented, each fills the whole section, and they meet on flat boundaries at right angles to the line. Unless stated, a grain is as long as the conductor is wide, and all four walls scatter every electron diffusely. What liner a conductor really needs isn't calculated. Plane-wave PAW DFT, in the named functionals, of which only one marked SOC has spin–orbit coupling. Each functional that has a value relaxed the perfect crystal at 0 K, without spin–orbit coupling, and the linearised Boltzmann equation was solved with its harmonic phonons and their couplings. That leaves out thermal expansion, anharmonicity, point defects, and scattering by other electrons or by spins. The main method is r²SCAN. The program warns that its PAW datasets aren't fitted to LAK, but in five crystals ones made in the run, with relaxed cores, changed that bulk resistivity by under 0.3%. The section was then solved on the bulk's Fermi surface in the relaxation-time approximation, with each state's transport time from the nearest patch of that solution. Resistivities are averaged over 192 orientations, as for long grains in series. Surface states, confinement and changes of width along the line are left out, so a conductor under 5 nm wide gets no value. A boundary's specific resistance is from its Landauer transmission at 300 K in the same functional, less the perfect crystals' ballistic resistance, on a structure that the main method relaxed at its own lattice from learned potentials' proposals. The mean is over clean, asymmetric, high-angle boundaries, drawn at random from those that fit a small cell. So it has no twin, low-angle boundary or impurity, unlike a real line's. The search may have missed a boundary's lowest form. All methods share a conductor's boundaries, so their agreement leaves out that sample's error. That mean, divided by the grains' length, is added to the single crystals' resistivity, by Matthiessen's rule. The resistance is that sum divided by the conductor's area inside any liner. Nothing is fitted to a measurement. In a test of that rule, free electrons with four metals' paths were traced through planes of the same transmission in a 12 nm trench. The lines came out about 3 to 13% over the sum if the planes passed all angles alike, most of all copper's, and 8 to 13% under it if they were smooth thin barriers, which reflect more at grazing angles. No whole line was compared with a measurement. Its parts' methods were, on some conductors, and their errors carry over, not necessarily alike in each conductor. On the bulk: This method passed its lab check on elemental metals. At room temperature the main method differed from the measured phonon-limited resistivities of 7 nonmagnetic cubic metals by 8% on average (6 too low), and gave no value for one hexagonal one. In the one magnet, whose scattering by spins it leaves out, it was 55% too low. It differed from less certain values for Ru by 13% on average (all too low). On the diffuse walls: This model passed its lab check on elemental metals' films. With diffuse faces the main method differed from 16 measured rises in resistivity of thin single-crystal films, of 6 elemental metals and nearly all from one laboratory, by 39% on average (12 too low), where our limit for passing is 50%, and gave about half of the one magnet's. It differed from 12 less certain values by a factor of 1.5 on average. An earlier study of this model missed a stricter limit on more films. Lines are unchecked. No compound has a firm check. On the elements' general boundaries: This method missed its lab check. As a share of what measured polycrystals show for each boundary crossed, which is itself uncertain by up to twofold, the median resistance of three to five clean general boundaries was about 110% in Al, 30% in Cu and 30% in Ni. Against less certain measurements it was about 110% in Ag, 50% in Au and 90% in Mo. In Zn the search gave too few boundaries to compare. Earlier studies by this method missed too, as real boundaries in bulk metals resisted more than the calculated ones. On the elements' coincidence boundaries: This method missed its lab check. As a share of what measured polycrystals show for each boundary crossed, which is itself uncertain by up to twofold, the median resistance of clean coincidence boundaries was about 90% in Al, 20% in Cu and 20% in Ni. Against less certain measurements it was about 50% in Au and 80% in Mo. Aluminium's coherent twin resisted 9 times as much as in its one measurement, in each of two programs. Earlier studies by this method missed too, as real boundaries in bulk metals resisted more than the calculated ones. On the compounds' bulk: This method missed its lab check. At room temperature the main method differed from the measured phonon-limited resistivities of 10 compounds by a factor of 1.6 on average (7 too low). Studies of one compound can differ by 70%. It differed from 16 less certain values, most of which include defects' resistance, by a factor of 1.9 on average (15 too low). On the compounds' boundaries: We found no usable measurement of the resistance of a boundary or fault in such a compound. On elemental metals' clean boundaries this method missed its lab check, as in earlier studies, since real polycrystals resisted up to several times as much. Copper's calculated boundaries resist several times less than measured polycrystals imply, and some other metals' came nearer, so a comparison may well favour copper. An equal error in two conductors wouldn't cancel. The most resistive members weigh most in the mean differences between methods."], "members": [{"member": "Cu (fcc)", "note": "Its 24 boundaries' mean has a standard error of 2.8%, which all methods share. If its boundaries resisted three times as much, r²SCAN would give 191. At 3 of its 24 boundaries, in one method or more, a crystal's potential in the slab strays from its bulk's by over 0.15 eV somewhere, so the slab may be too short. At 2 of its 24 boundaries the cell's grains are distorted to their middles, so a longer cell may give another value.", "r²SCAN": 135.0, "PBEsol": 134.0, "LAK": 143.0}, {"member": "Cu (fcc), with a 2 nm liner instead", "note": "Its 24 boundaries' mean has a standard error of 2.8%, which all methods share. If its boundaries resisted three times as much, r²SCAN would give 350. At 3 of its 24 boundaries, in one method or more, a crystal's potential in the slab strays from its bulk's by over 0.15 eV somewhere, so the slab may be too short. At 2 of its 24 boundaries the cell's grains are distorted to their middles, so a longer cell may give another value.", "r²SCAN": 239.0, "PBEsol": 236.0, "LAK": 252.0}, {"member": "Ag (fcc)", "note": "Its 5 boundaries' mean has a standard error of 5.1%, which all methods share. If its boundaries resisted three times as much, r²SCAN would give 208. At 1 of its 5 boundaries, in one method or more, a crystal's potential in the slab strays from its bulk's by over 0.15 eV somewhere, so the slab may be too short. At 1 of its 5 boundaries the cell's grains are distorted to their middles, so a longer cell may give another value.", "r²SCAN": 156.0, "PBEsol": 154.0, "LAK": 168.0}, {"member": "Al (fcc)", "note": "Its 14 boundaries' mean has a standard error of 2.6%, which all methods share. If its boundaries resisted three times as much, r²SCAN would give 271.", "r²SCAN": 160.0, "PBEsol": 154.0, "LAK": 164.0}, {"member": "Al3Sc (L12)", "note": "Its 24 boundaries' mean has a standard error of 1.5%, which all methods share. If its boundaries resisted three times as much, r²SCAN would give 1100. At 2 of its 24 boundaries the cell's grains are distorted to their middles, so a longer cell may give another value.", "r²SCAN": 551.0, "PBEsol": 548.0, "LAK": 560.0}, {"member": "Au (fcc)", "note": "Its 5 boundaries' mean has a standard error of 7%, which all methods share. If its boundaries resisted three times as much, r²SCAN would give 260. The bulk's resistivity in LAK differs from r²SCAN's by +68%, and its volume by +10.0%. At 1 of its 5 boundaries, in one method or more, a crystal's potential in the slab strays from its bulk's by over 0.15 eV somewhere, so the slab may be too short.", "r²SCAN": 189.0, "PBEsol": 180.0, "LAK": 232.0, "PBEsol+SOC": 194.0}, {"member": "Co (hcp)"}, {"member": "CoAl (CsCl type)"}, {"member": "CoSi2 (fluorite)", "note": "Its 20 boundaries' mean has a standard error of 4%, which all methods share. If its boundaries resisted three times as much, r²SCAN would give 1330. At 11 of its 20 boundaries, in one method or more, a crystal's potential in the slab strays from its bulk's by over 0.15 eV somewhere, so the slab may be too short. At 1 of its 20 boundaries one functional or more finds a lower state with magnetic moments, but the structure and the resistance have no spin. At 7 of its 20 boundaries the cell's grains are distorted to their middles, so a longer cell may give another value.", "r²SCAN": 639.0, "PBEsol": 623.0, "LAK": 690.0}, {"member": "CuAl2 (θ phase)", "note": "Its 18 boundaries' mean has a standard error of 6%, which all methods share. If its boundaries resisted three times as much, r²SCAN would give 608. At 3 of its 18 boundaries, in one method or more, a crystal's potential in the slab strays from its bulk's by over 0.15 eV somewhere, so the slab may be too short. At 1 of its 18 boundaries the cell's grains are distorted to their middles, so a longer cell may give another value.", "r²SCAN": 340.0, "PBEsol": 318.0, "LAK": 354.0}, {"member": "Ir (fcc)", "note": "Its 24 boundaries' mean has a standard error of 2%, which all methods share. If its boundaries resisted three times as much, r²SCAN would give 413. The bulk's resistivity in LAK differs from r²SCAN's by +36%, and its volume by +2.3%.", "r²SCAN": 232.0, "PBEsol": 220.0, "LAK": 274.0, "PBEsol+SOC": 242.0}, {"member": "IrAl (CsCl type)", "note": "Its 13 boundaries' mean has a standard error of 3.9%, which all methods share. If its boundaries resisted three times as much, r²SCAN would give 4060. The bulk's resistivity in PBEsol+SOC differs from r²SCAN's by +42%, and its volume by -0.4%. At 13 of its 13 boundaries, in one method or more, a crystal's potential in the slab strays from its bulk's by over 0.15 eV somewhere, so the slab may be too short. At 3 of its 13 boundaries, in one method or more, the sum over k-points may be over 5% off. At 1 of its 13 boundaries the cell's grains are distorted to their middles, so a longer cell may give another value.", "r²SCAN": 1610.0, "PBEsol": 1480.0, "LAK": 1910.0, "PBEsol+SOC": 1670.0}, {"member": "Mo (bcc)", "note": "Its 24 boundaries' mean has a standard error of 1.2%, which all methods share. If its boundaries resisted three times as much, r²SCAN would give 599. At 4 of its 24 boundaries, in one method or more, a crystal's potential in the slab strays from its bulk's by over 0.15 eV somewhere, so the slab may be too short.", "r²SCAN": 323.0, "PBEsol": 311.0, "LAK": 363.0}, {"member": "MoSi2 (C11b)", "note": "Its 14 boundaries' mean has a standard error of 13%, which all methods share. If its boundaries resisted three times as much, r²SCAN would give 14600. At 5 of its 14 boundaries over a quarter of the channels find none across at the same wavevector of the cell, so boundaries with no short repeat may resist quite differently. At 14 of its 14 boundaries, in one method or more, a crystal has few channels. At 1 of its 14 boundaries, in one method or more, the sum over k-points may be over 5% off.", "r²SCAN": 5540.0, "PBEsol": 4610.0, "LAK": 6920.0}, {"member": "Ni (fcc)"}, {"member": "NiAl (CsCl type)", "note": "Its 24 boundaries' mean has a standard error of 3.2%, which all methods share. If its boundaries resisted three times as much, r²SCAN would give 542. At 10 of its 24 boundaries, in one method or more, a crystal's potential in the slab strays from its bulk's by over 0.15 eV somewhere, so the slab may be too short. At 6 of its 24 boundaries the cell's grains are distorted to their middles, so a longer cell may give another value.", "r²SCAN": 321.0, "PBEsol": 316.0, "LAK": 344.0}, {"member": "NiSi (MnP type)", "note": "Its 14 boundaries' mean has a standard error of 4.2%, which all methods share. If its boundaries resisted three times as much, r²SCAN would give 1290. At 12 of its 14 boundaries, in one method or more, a crystal's potential in the slab strays from its bulk's by over 0.15 eV somewhere, so the slab may be too short. At 3 of its 14 boundaries the cell's grains are distorted to their middles, so a longer cell may give another value.", "r²SCAN": 655.0, "PBEsol": 633.0, "LAK": 692.0}, {"member": "NiSi2 (fluorite)", "note": "Its 12 boundaries' mean has a standard error of 3.9%, which all methods share. If its boundaries resisted three times as much, r²SCAN would give 2080. At 5 of its 12 boundaries, in one method or more, a crystal's potential in the slab strays from its bulk's by over 0.15 eV somewhere, so the slab may be too short.", "r²SCAN": 969.0, "PBEsol": 846.0, "LAK": 1080.0}, {"member": "Rh (fcc)", "note": "Its 24 boundaries' mean has a standard error of 1.9%, which all methods share. If its boundaries resisted three times as much, r²SCAN would give 319. The bulk's resistivity in LAK differs from r²SCAN's by +31%, and its volume by +5.7%.", "r²SCAN": 195.0, "PBEsol": 187.0, "LAK": 225.0}, {"member": "RhAl (CsCl type)", "note": "Its 13 boundaries' mean has a standard error of 6.2%, which all methods share. If its boundaries resisted three times as much, r²SCAN would give 2140. At 4 of its 13 boundaries, in one method or more, a crystal's potential in the slab strays from its bulk's by over 0.15 eV somewhere, so the slab may be too short. At 1 of its 13 boundaries the cell's grains are distorted to their middles, so a longer cell may give another value.", "r²SCAN": 915.0, "PBEsol": 889.0, "LAK": 983.0}, {"member": "Ru (hcp)", "note": "Its 24 boundaries' mean has a standard error of 2.5%, which all methods share. If its boundaries resisted three times as much, r²SCAN would give 515. The bulk's resistivity in LAK differs from r²SCAN's by +28%, and its volume by +3.9%. At 2 of its 24 boundaries, in one method or more, a crystal's potential in the slab strays from its bulk's by over 0.15 eV somewhere, so the slab may be too short.", "r²SCAN": 303.0, "PBEsol": 292.0, "LAK": 346.0}, {"member": "RuAl (CsCl type)", "note": "Its 23 boundaries' mean has a standard error of 2.8%, which all methods share. If its boundaries resisted three times as much, r²SCAN would give 871. At 2 of its 23 boundaries, in one method or more, a crystal's potential in the slab strays from its bulk's by over 0.15 eV somewhere, so the slab may be too short. At 2 of its 23 boundaries one functional or more finds a lower state with magnetic moments, but the structure and the resistance have no spin. In r²SCAN, taking a boundary's second atomic form where that is within 0.05 J/m² would lower the boundaries' part by 5%.", "r²SCAN": 429.0, "PBEsol": 411.0, "LAK": 475.0}, {"member": "TiSi2 (C54)", "note": "Its 13 boundaries' mean has a standard error of 3.4%, which all methods share. If its boundaries resisted three times as much, r²SCAN would give 1290.", "r²SCAN": 682.0, "PBEsol": 675.0, "LAK": 662.0}, {"member": "W (bcc)", "note": "Its 14 boundaries' mean has a standard error of 2.2%, which all methods share. If its boundaries resisted three times as much, r²SCAN would give 871. At 1 of its 14 boundaries, in one method or more, a crystal's potential in the slab strays from its bulk's by over 0.15 eV somewhere, so the slab may be too short.", "r²SCAN": 427.0, "PBEsol": 401.0, "LAK": 512.0, "PBEsol+SOC": 459.0}, {"member": "WSi2 (C11b)", "note": "Its 13 boundaries' mean has a standard error of 18%, which all methods share. If its boundaries resisted three times as much, r²SCAN would give 11800. At 3 of its 13 boundaries over a quarter of the channels find none across at the same wavevector of the cell, so boundaries with no short repeat may resist quite differently. At 13 of its 13 boundaries, in one method or more, a crystal has few channels. In r²SCAN, taking a boundary's second atomic form where that is within 0.05 J/m² would raise the boundaries' part by 13%.", "r²SCAN": 4480.0, "PBEsol": 3990.0, "LAK": 4640.0, "PBEsol+SOC": 3920.0}]}]}